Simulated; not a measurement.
{"formula": "LuSeCl", "space_group": "Pmmn", "property": "band gap", "method": {"name": "HSE06, without phonons or spin–orbit coupling, but for the values that name the coupling", "program": "dft", "known_error": "In our tests on 150 semiconductors to which it gave 1 to 4 eV, HSE06 missed the measured gap by 0.3 eV on average, and was up to about 1 eV too narrow in ionic ones."}, "notes": ["HSE06's band edges were sought on its k-mesh, at points where the ground state's bands lie at or near their edges, and where its own levels pointed to a narrower gap. So a place that symmetry doesn't fix is usually taken from those bands, and is only rough.", "In our tests on 16 gaps under 4 eV, HSE06 with the coupling was 0.2 eV narrower than measured on average, and it can be 1 eV narrower in an ionic crystal.", "Coordinates of k are in the reciprocal axes of the conventional cell."], "values": {"band_gap_eV": 3.06, "gap_type": "indirect", "valence_top_at": "zone-boundary point k = (0, 0, 0.5)", "conduction_bottom_at": "near k = (0.46, 0, 0)", "least_direct_gap_eV": 3.14, "least_direct_gap_at": "Γ", "band_gap_with_spin_orbit_eV": 3.0}, "structure": {"origin_choice": 2, "cell": {"a": 3.914, "b": 5.509, "c": 7.504}, "sites": [["Lu", "2a", 0.25, 0.25, 0.1505], ["Se", "2b", 0.25, 0.75, 0.1169], ["Cl", "2b", 0.25, 0.75, 0.6215]], "relaxed_in": "r²SCAN+rVV10", "starting_structure": "a calculated one, made by putting other elements into a structure from the Materials Project or the Crystallography Open Database and relaxing it with the learned potential PET-OMat"}, "ground_state": {"method": "r²SCAN+rVV10", "program": "dft", "energy_above_hull_meV_per_atom": 7, "band_gap_eV": 2.53, "magnetic_order": "none"}, "notes_on_the_results": {"notes": ["The gap with spin–orbit coupling is HSE06's, less the 0.06 eV that the coupling takes from the gap in r²SCAN on this structure."]}, "run_times": {"this_property": ["HSE06 single point with band energies (6 atoms, 64 k-points, bands at 1 k-point): 22 s on 16 vCPUs (Intel Xeon).", "r²SCAN single point, 2 runs (6 atoms): 7 s (48 k-points) and 16 s (240 k-points) on 4 vCPUs (Intel Xeon).", "r²SCAN single point with band energies, 3 runs (6 atoms, 48 k-points): from 5 s (bands at 7 k-points) to 18 s (bands at 87 k-points) on 4 vCPUs, summing to 32 s.", "r²SCAN+SOC single point with band energies (6 atoms, 48 k-points, with a search for the band edges over many further k-points): 6 s on 16 vCPUs (AMD EPYC).", "Together these used 11 vCPU-minutes.", "Of these, the runs added for a study of the band edges with spin–orbit coupling (methods run: r²SCAN, r²SCAN+SOC) used 5.3 vCPU-minutes.", "A calculation may also rest on runs that weren't added for it."]}}